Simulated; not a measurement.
{"formula": "Fe3O2(BO3)", "space_group": "Pnma", "property": "effective masses", "method": {"name": "r²SCAN+U without spin–orbit coupling or phonons, as the bare bands' conductivity masses, averaged over each edge's carriers at 300 K", "program": "The DFT code and BoltzTraP2 26.3.1"}, "notes": ["A carrier's mass is the harmonic mean over directions.", "The distance to the next band is the least at one k-point, among the states within 0.1 eV of the edge.", "The moments are held in their order, which a real crystal may have lost at 300 K. Another order, even of nearly the same energy, can halve or double a heavy mass.", "Values are capped at 50 mₑ. A heavier mass is only rough, and the interpolation's noise can make it far too light.", "These masses can depend strongly on the U, and with the same U two codes differed by a quarter in one of our tests. Real carriers in such a crystal may hop as small polarons, which are left out.", "The remaining notes are on the crystal's structure and ground state.", "In our tests on oxides, the gap in r²SCAN with a U missed measured ones by 0.5 eV on average, and was about as often too wide as too narrow.", "r²SCAN+U can choose the wrong magnetic order, or give one to a crystal that really has none."], "caution": "Some of these results are doubtful; see the notes after them.", "values": {"electron_mass_mₑ": 44, "electron_masses_by_direction_mₑ": {"along b": 23, "along a": 44, "along c": "over 50"}, "electron_density_of_states_mass_mₑ": 11, "effective_density_of_conduction_states_at_300_K_per_cm3": 9.4e+20, "distance_to_the_next_conduction_band_of_its_spin_eV": 0.0, "hole_mass_mₑ": 5.6, "hole_masses_by_direction_mₑ": {"along b": 1.9, "along a": "over 50", "along c": "over 50"}, "hole_density_of_states_mass_mₑ": 9.4, "effective_density_of_valence_states_at_300_K_per_cm3": 7.2e+20, "distance_to_the_next_valence_band_of_its_spin_eV": 0.0}, "structure": {"cell": {"a": 12.278, "b": 6.187, "c": 9.483}, "sites": [["Fe", "4a", 0, 0, 0], ["Fe", "4c", 0.0027, 0.25, 0.4877], ["Fe", "4c", 0.1097, 0.25, 0.2502], ["Fe", "4c", 0.3854, 0.25, 0.7397], ["Fe", "8d", 0.2266, 0.5035, 0.4997], ["B", "4c", 0.1371, 0.25, 0.7636], ["B", "4c", 0.3602, 0.25, 0.2702], ["O", "4c", 0.0417, 0.25, 0.8402], ["O", "4c", 0.137, 0.25, 0.6188], ["O", "4c", 0.2349, 0.25, 0.8357], ["O", "4c", 0.2627, 0.25, 0.3422], ["O", "4c", 0.3612, 0.25, 0.1252], ["O", "4c", 0.457, 0.25, 0.3437], ["O", "8d", 0.0789, 0.5103, 0.3884], ["O", "8d", 0.1406, -0.0025, 0.1122]], "relaxed_in": "r²SCAN+U (U = 2.5 eV on Fe)", "starting_structure": "a calculated one from the Materials Project"}, "ground_state": {"method": "r²SCAN+U", "program": "dft", "energy_above_hull_meV_per_atom": 0, "magnetic_order": "antiferromagnetic"}, "notes_on_the_results": {"notes": ["Electrons: 22.9 mₑ along b, 43.6 along a and 970 along c, with a harmonic mean of 44.4. Their density-of-states mass, with all bands and valleys, is 11.2 mₑ. At the edge's own wavevector, the next band of its spin lies 0.03 eV higher. Among the states within 0.1 eV of the edge, that vertical distance falls to zero.", "Holes: 1.88 mₑ along b, 1200 along a and over 100000 along c, with a harmonic mean of 5.63. Their density-of-states mass, with all bands and valleys, is 9.38 mₑ. At the edge's own wavevector, the next band of its spin lies 0.01 eV lower. Among the states within 0.1 eV of the edge, that vertical distance falls to zero.", "The gap of these bands, 0.43 eV, is well under HSE06's, 1.06, but HSE06 can overstate the gaps of such compounds, so either may be the nearer.", "The real crystal may be a metal, without these band edges.", "The magnetic cell is twice as large as the crystal's primitive cell. That folds the bands, so the next band can be the same one, brought from another wavevector.", "The remaining notes are on the crystal's structure and ground state.", "The lowest calculated mixture of competing phases rests on the fitted energy of Fe, with which that metal's compounds are usually off by 0.1 eV for each of its atoms, and seldom by over 0.3. Alloys and other metal-rich compounds of Fe are left out in r²SCAN+U, and one of them might lower the mixture.", "In rougher runs, whose k-points may differ, another magnetic order lies only 1.0 meV per Fe above the one that is given, and has a gap in r²SCAN+U that is about 0.4 eV wider."], "on_the_method": {"known_error": "We have no test on magnets or on bands as narrow as its electrons' and holes', whose masses depend strongly on the functional and the U, and whose real carriers often hop as small polarons."}}, "run_times": {"this_property": ["r²SCAN+U single point with band energies, 9 runs (144 atoms, 30 k-points, spin-polarised): from 4.9 min (bands at 1 k-point) to 34 min (bands at 108 k-points) on 16 vCPUs (AMD EPYC), summing to 3.4 h.", "BoltzTraP2, band interpolation and Boltzmann transport (144 atoms, 22 bands, 60 irreducible k-points): 3 s on 4 vCPUs (Intel Xeon).", "Together these used 54 vCPU-hours."]}}